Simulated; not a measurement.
{"series": "Exchange of iPr-amd in Co(iPr-amd)2 with a co-reactant, in the gas", "what_changes": "the co-reactant", "about": "These values are gathered from the members' own records, and the series may have further members that aren't given here. A pair of members is compared in the methods that have both. The methods disagree on it if two put it in opposite orders, each by more than any stated margin, and it's otherwise too close to tell if one is within that margin. Signs are counted likewise. A percentage is null where the mean size is within the margin. Agreement between methods doesn't show that they're right.", "quantities": [{"quantity": "the reaction's enthalpy at 298 K, in kJ/mol", "methods_and_checks": ["Single points, in Gaussian bases, on PBE0-D3(BJ) structures, with shared vibrational and spin–orbit terms. CCSD(T) is in a triple-zeta basis, with MP2's correction to quadruple zeta. A member may never have been made. The check that follows covers only the members that are marked as within it. On 30 measured exchange enthalpies (nearly all the mean, per ligand, of replacing all of a centre's halides, methyls or hydrides with HF or water), ωB97M-V is off by a mean of 5 kJ/mol (11%), and passes the marks that were set beforehand."], "members": [{"member": "H2, which leaves H on the centre and gives H–iPr-amd", "ωB97M-V": 136.4, "PBE0-D3(BJ)": 133.0, "r²SCAN-D4": 144.0, "ωB97M(2)": 146.8}, {"member": "HF, which leaves F on the centre and gives H–iPr-amd", "ωB97M-V": 25.9, "PBE0-D3(BJ)": 27.9, "r²SCAN-D4": 23.0, "ωB97M(2)": 34.5}, {"member": "NH3, which leaves NH2 on the centre and gives H–iPr-amd", "ωB97M-V": 99.9, "PBE0-D3(BJ)": 96.8, "r²SCAN-D4": 91.6, "ωB97M(2)": 101.0}, {"member": "H2O, which leaves OH on the centre and gives H–iPr-amd", "ωB97M-V": 69.2, "PBE0-D3(BJ)": 69.0, "r²SCAN-D4": 63.5, "ωB97M(2)": 73.6}], "agreement": {"margin": 4.0, "all methods": {"on_each_member's_sign": {"agree": 4, "disagree": 0}, "on_each_pair's_order": {"agree": 6, "disagree": 0}}, "PBE0-D3(BJ) against ωB97M-V": {"on_each_member's_sign": {"agree": 4, "disagree": 0}, "on_each_pair's_order": {"agree": 6, "disagree": 0}, "mean_difference": -1.18, "mean_absolute_difference_as_percent_of_the_mean_size": 2.6, "mean_absolute_difference_in_changes_between_members_as_percent_of_their_mean_size": 5.3}, "r²SCAN-D4 against ωB97M-V": {"on_each_member's_sign": {"agree": 4, "disagree": 0}, "on_each_pair's_order": {"agree": 6, "disagree": 0}, "mean_difference": -2.33, "mean_absolute_difference_as_percent_of_the_mean_size": 7.4, "mean_absolute_difference_in_changes_between_members_as_percent_of_their_mean_size": 13.9}, "ωB97M(2) against ωB97M-V": {"on_each_member's_sign": {"agree": 4, "disagree": 0}, "on_each_pair's_order": {"agree": 6, "disagree": 0}, "mean_difference": 6.12, "mean_absolute_difference_as_percent_of_the_mean_size": 7.4, "mean_absolute_difference_in_changes_between_members_as_percent_of_their_mean_size": 8.9}}}, {"quantity": "the saddle point's enthalpy over the separate reactants at 298 K, in kJ/mol", "methods_and_checks": ["Single points, in Gaussian bases, on PBE0-D3(BJ) structures, with shared vibrational and spin–orbit terms. CCSD(T) is in a triple-zeta basis, with MP2's correction to quadruple zeta. A member may never have been made. The check that follows covers only the members that are marked as within it. A check on 9 measured activation energies (of β-hydride elimination from alkyls of B, Al and Ga, and of the decay of SiH4, Si2H6 and GeH4) missed its marks, as only 5 gave a saddle in PBE0. With ωB97M-V added for such saddles, 9 of the same cases give one, and ωB97M-V is off by a mean of 10 kJ/mol (6.3%), and most on Si2H6, whose saddle lies under its products. Its changes between like molecules are 83% off, and too few are clear for a verdict. Any complex of the two reactants isn't calculated here. Where a Lewis acid meets a base such as NH3 or H2O, the barrier from their complex can be higher by 100 kJ/mol or more."], "members": [{"member": "H2, which leaves H on the centre and gives H–iPr-amd", "note": "In enthalpy the saddle lies below the separate products, so parting those takes more than this barrier. Oxidative addition followed by reductive elimination, a common path on a centre with d electrons to spare, wasn't searched.", "ωB97M-V": 72.9, "PBE0-D3(BJ)": 54.8, "r²SCAN-D4": 54.4, "ωB97M(2)": 73.6}, {"member": "HF, which leaves F on the centre and gives H–iPr-amd", "note": "The saddle lies below the separate reactants, which first bind to each other. In enthalpy the saddle lies below the separate products, so parting those takes more than this barrier.", "ωB97M-V": -43.3, "PBE0-D3(BJ)": -44.8, "r²SCAN-D4": -50.6, "ωB97M(2)": -38.2}, {"member": "NH3, which leaves NH2 on the centre and gives H–iPr-amd", "note": "The saddle lies below the separate reactants, which first bind to each other. In enthalpy the saddle lies below the separate products, so parting those takes more than this barrier.", "ωB97M-V": -10.0, "PBE0-D3(BJ)": -23.9, "r²SCAN-D4": -23.6, "ωB97M(2)": -7.4}], "agreement": {"margin": 4.0, "all methods": {"on_each_member's_sign": {"agree": 3, "disagree": 0}, "on_each_pair's_order": {"agree": 3, "disagree": 0}}, "PBE0-D3(BJ) against ωB97M-V": {"on_each_member's_sign": {"agree": 3, "disagree": 0}, "on_each_pair's_order": {"agree": 3, "disagree": 0}, "mean_difference": -11.2, "mean_absolute_difference_as_percent_of_the_mean_size": 26.5, "mean_absolute_difference_in_changes_between_members_as_percent_of_their_mean_size": 14.3}, "r²SCAN-D4 against ωB97M-V": {"on_each_member's_sign": {"agree": 3, "disagree": 0}, "on_each_pair's_order": {"agree": 3, "disagree": 0}, "mean_difference": -13.1, "mean_absolute_difference_as_percent_of_the_mean_size": 31.2, "mean_absolute_difference_in_changes_between_members_as_percent_of_their_mean_size": 9.6}, "ωB97M(2) against ωB97M-V": {"on_each_member's_sign": {"agree": 3, "disagree": 0}, "on_each_pair's_order": {"agree": 3, "disagree": 0}, "mean_difference": 2.8, "mean_absolute_difference_as_percent_of_the_mean_size": 6.7, "mean_absolute_difference_in_changes_between_members_as_percent_of_their_mean_size": 3.8}}}]}